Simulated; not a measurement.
{"material": "Hf0.5Zr0.5O2 with Fe on 18.8% of the cation sites and compensating vacancies on 4.69% of the O sites, stress-free", "series": ["Hf0.5Zr0.5O2 with 6 X on cation sites and 3 anion vacancies, in a cell of 32 formula units, stress-free: the element X changes", "Hf0.5Zr0.5O2 with 2n Fe on cation sites and n anion vacancies, in a cell of 32 formula units, stress-free: the number n changes", "Fluorite oxides with 6 Fe on cation sites and 3 anion vacancies, in a cell of 32 formula units, stress-free: the host changes"], "method": "Plane-wave PAW DFT in our DFT code, with static nuclei, in a neutral periodic cell of 32 formula units, Hf13Zr13Fe6O61. Structures were searched with the learned potential PET-MAD, which also proposed the steps, and relaxed on r²SCAN+rVV10's forces at the k-point (¼, ¼, ¼). Values in r²SCAN, PBEsol and LDA are each relaxed again in that functional, on its own lattice, and HSE06's are single points on the r²SCAN+rVV10 structures. Energies, gaps and charges are taken on four k-points that include Γ, after a search for lower electronic states, which also tries spin in the main method, and in the others if the gap is narrow. A gap is between the last filled and the first empty level there, a defect's included. The smooth cutoff is centred at 570 eV, or 510 eV in HSE06. The cell's edges are free and its angles held. The polar phase's long axis is a, its polar and spacer layers alternate along b, and its polar axis is c. Space groups are those of the pure oxides. The starting state was tested for a plateau by relaxing its atoms further, towards 0.001 eV/Å, and then its cell if they moved, and any fall of over 0.5 meV per formula unit was kept. The reversed states and any minimum on a route weren't tested so. The cations are in one fixed quasi-random arrangement. The moments of Fe start high and parallel, and there is no Hubbard U. The search for lower states seldom changes that order, though opposed moments can lie lower, and by unlike amounts in different structures. Coordinations are Hoppe's effective ones, with their weighted bond lengths. The dopants' and vacancies' sites aren't searched again in the reversed state, so it can differ in energy. Uniform reversal is a climbing elastic band on which the rows of anions along c are held in step, as is the ions' net shift along a and b. The atoms are otherwise free. A barrier is its top over the starting state. That top wasn't tested for a second unstable direction, so a lower way may lie beside it. The polarisation is half the charge that a reversal moves along c, by Berry phases. Those phases, and the images' and the reversed state's energies, are at (¼, ¼, ¼). The steepest slope is the field along c at which the band's own path would run downhill throughout. Nothing is relaxed in a field, so it only estimates the intrinsic coercive field. Real films switch by nuclei and moving walls, at lower fields. The free path holds no atoms, and its barrier depends on the cell's size. It was searched with PET-MAD, on which its way between the saddles rests. The other methods have only the saddle that is highest in the main one.", "known_errors": ["The checks against measurements give mean differences, for r²SCAN+rVV10 unless another method is named. Our marks were set beforehand. A value's is in brackets, and changes between compositions or stresses have to be within 50% of their size, with 80% going the right way.", "The polarisation by the tetragonal route, against spontaneous ones inferred from Y-doped HfO2 films: 12% off on 3 values (mark 20%). This met our marks.", "That polarisation, against √3 times the remanent one of (111) HfO2 films with Ce, Y or Zr: 2.1 times as large on 5 values (mark 20%); the changes are 46% off; 2 of 2 go the right way. This missed our marks. A remanent value counts only the part of a film that is polar and switches.", "The steepest slope of a uniform reversal's energy against its polarisation, on the route where it's least, against the coercive fields along c of (111) HfO2 films with Ce, Y or Zr: 7.7 times as large on 5 values (mark 50%). This missed our marks. Films switch by nuclei and moving walls.", "Barriers have no measured values. Other dopants weren't checked, nor the effects of vacancies or strain.", "VASP's r²SCAN+rVV10 differs by 4% on 22 barriers (of 74 meV per formula unit on average).", "In undoped crystals, on 24 barriers (of 106 meV per formula unit on average), the differences from the RPA are 5% for r²SCAN+rVV10, 7% for r²SCAN, 5% for PBEsol, 9% for LDA and 12% for HSE06.", "The free path is searched twice, the second time harder, and the lower sound one is kept. ", "Our DFT code warns that the Berry phases' mesh is coarse, but 2×2×4 k-points changed 15 polarisations by 0.3% at most.", "Another quasi-random arrangement of the dopants changed 48 uniform barriers by 11% on average, and 37 meV per formula unit at most."], "doubts": ["Some of these results are doubtful; see the notes after them."], "starting_state": {"r²SCAN+rVV10": {"a_b_c_A": [5.204, 5.013, 5.045], "volume_per_cation_site_A3": 32.9, "by_element": {"Fe": {"coordination": 5.1, "bond_A": 2.009, "bader_charge_e": 1.84}, "Hf": {"coordination": 6.5, "bond_A": 2.12, "bader_charge_e": 2.72}, "Zr": {"coordination": 6.6, "bond_A": 2.136, "bader_charge_e": 2.68}, "O": {"coordination": 3.3, "bond_A": 2.104, "bader_charge_e": -1.33}}, "mean_anion_shifts_from_fluorite_A": {"tetragonal_along_a": 0.34, "polar_along_c": 0.248, "antipolar_along_c": 0.282}, "moment_muB": 30.0}, "gap_eV": {"r²SCAN+rVV10": 1.47, "HSE06": 3.33}}, "uniform_reversal": {"by the tetragonal structure": {"motion": "The threefold oxygens go back through their fluorite sites, and the same layers end polar.", "barrier_meV_per_formula_unit": {"r²SCAN+rVV10": 39.2, "r²SCAN": 36.9, "PBEsol": 33.8, "LDA": 31.9, "HSE06": 33.4}, "polarisation_uC_per_cm2": {"r²SCAN+rVV10": 43.5, "r²SCAN": 41.5, "PBEsol": 43.7}, "no_polarisation": {"LDA": "The gap falls under 0.15 eV on this route."}, "steepest_slope_as_a_field_there_and_back_MV_per_cm": {"r²SCAN+rVV10": [12.2, 8.8], "r²SCAN": [11.9, 8.7], "PBEsol": [10.6, 8.4]}, "reversed_state's_energy_meV_per_formula_unit": {"r²SCAN+rVV10": 15.6, "r²SCAN": 13.2, "PBEsol": 14.0, "LDA": 16.4}, "r²SCAN+rVV10": {"tetragonal_minimum": "none, so the band may pass by other structures", "anions'_mean_travel_against_the_cations_A": 0.483, "effective_charge_of_an_anion_over_that_travel_e": -1.94, "images": {"charge_switched_uC_per_cm2": [0.0, 5.7, 11.7, 18.4, 26.0, 35.6, 43.5, 49.3, 60.2, 71.3, 76.4, 81.6, 86.9], "energy_meV_per_formula_unit": [0.0, 7.0, 21.5, 34.7, 39.1, 33.1, 24.0, 20.7, 27.9, 33.8, 29.7, 20.4, 15.6], "largest_force_left_eV_per_A": 0.08}}, "top": {"r²SCAN+rVV10": {"a_b_c_A": [5.174, 5.054, 5.052], "volume_per_cation_site_A3": 33.03, "by_element": {"Fe": {"coordination": 4.6, "bond_A": 1.977, "bader_charge_e": 1.84}, "Hf": {"coordination": 6.4, "bond_A": 2.122, "bader_charge_e": 2.73}, "Zr": {"coordination": 6.4, "bond_A": 2.132, "bader_charge_e": 2.69}, "O": {"coordination": 3.2, "bond_A": 2.098, "bader_charge_e": -1.33}}, "mean_anion_shifts_from_fluorite_A": {"tetragonal_along_a": 0.297, "polar_along_c": 0.1, "antipolar_along_c": 0.102}, "moment_muB": 30.0}, "gap_eV": {"r²SCAN+rVV10": 1.56, "HSE06": 3.51}}}, "with the layers changing roles": {"motion": "The spacer layers turn polar as the polar ones turn into spacers. Halfway is the Pbcn structure, or the tetragonal one where the antipolar shift vanishes.", "barrier_meV_per_formula_unit": {"r²SCAN+rVV10": 59.3, "r²SCAN": 53.3, "LDA": 61.2, "HSE06": 49.8}, "polarisation_uC_per_cm2": {"r²SCAN+rVV10": 41.6, "r²SCAN": 39.2, "PBEsol": 41.5}, "no_polarisation": {"LDA": "The gap falls under 0.15 eV on this route."}, "steepest_slope_as_a_field_there_and_back_MV_per_cm": {"r²SCAN+rVV10": [17.1, 5.9], "r²SCAN": [12.9, 5.2]}, "reversed_state's_energy_meV_per_formula_unit": {"r²SCAN+rVV10": 44.6, "r²SCAN": 37.3, "PBEsol": 37.1, "LDA": 45.6}, "no_field": "In PBEsol the band takes another way, or is too irregular for one.", "antipolar_shift_near_halfway_A": {"r²SCAN+rVV10": -0.03, "r²SCAN": 0.12, "PBEsol": -0.03, "LDA": -0.02}, "r²SCAN+rVV10": {"anions'_mean_travel_against_the_cations_A": 0.454, "effective_charge_of_an_anion_over_that_travel_e": -1.98, "images": {"charge_switched_uC_per_cm2": [0.0, 2.1, 7.0, 12.1, 17.7, 23.6, 29.9, 36.2, 41.7, 46.0, 47.2, 47.1, 51.7, 58.2, 65.7, 69.9, 79.2, 83.1, 83.2], "energy_meV_per_formula_unit": [0.0, 1.0, 9.4, 22.1, 33.2, 38.1, 36.4, 33.0, 29.6, 26.8, 28.1, 33.0, 42.7, 53.6, 59.2, 57.6, 47.2, 44.8, 44.6], "largest_force_left_eV_per_A": 0.08}}, "top": {"r²SCAN+rVV10": {"a_b_c_A": [5.215, 5.044, 5.055], "volume_per_cation_site_A3": 33.24, "by_element": {"Fe": {"coordination": 4.8, "bond_A": 1.995, "bader_charge_e": 1.85}, "Hf": {"coordination": 6.1, "bond_A": 2.108, "bader_charge_e": 2.72}, "Zr": {"coordination": 6.3, "bond_A": 2.127, "bader_charge_e": 2.69}, "O": {"coordination": 3.1, "bond_A": 2.096, "bader_charge_e": -1.33}}, "mean_anion_shifts_from_fluorite_A": {"tetragonal_along_a": 0.33, "polar_along_c": -0.105, "antipolar_along_c": 0.146}, "moment_muB": 30.0}, "gap_eV": {"r²SCAN+rVV10": 1.41, "HSE06": 3.34}}}, "across the cation planes": {"motion": "The threefold oxygens go on through a plane of cations, by the Pbcm structure. That moves charge the opposite way to the other two routes.", "barrier_meV_per_formula_unit": {"r²SCAN+rVV10": 137.1, "r²SCAN": 148.0, "PBEsol": 129.0, "LDA": 122.3, "HSE06": 168.2}, "polarisation_uC_per_cm2": {"r²SCAN+rVV10": 72.4, "r²SCAN": 73.8, "PBEsol": 72.9}, "no_polarisation": {"LDA": "The gap falls under 0.15 eV on this route."}, "steepest_slope_as_a_field_there_and_back_MV_per_cm": {"r²SCAN+rVV10": [13.4, 12.1], "r²SCAN": [14.1, 13.0], "PBEsol": [12.7, 11.3]}, "reversed_state's_energy_meV_per_formula_unit": {"r²SCAN+rVV10": 34.4, "r²SCAN": 31.8, "PBEsol": 32.8, "LDA": 36.1}, "r²SCAN+rVV10": {"anions'_mean_travel_against_the_cations_A": 0.774, "effective_charge_of_an_anion_over_that_travel_e": -2.02, "images": {"charge_switched_uC_per_cm2": [0.0, 8.6, 21.2, 37.3, 55.5, 75.0, 94.2, 110.9, 125.4, 137.4, 144.8], "energy_meV_per_formula_unit": [0.0, 11.1, 44.5, 86.3, 124.1, 137.0, 126.1, 94.0, 58.8, 38.8, 34.4], "largest_force_left_eV_per_A": 0.07}}, "top": {"r²SCAN+rVV10": {"a_b_c_A": [5.235, 4.949, 4.976], "volume_per_cation_site_A3": 32.23, "by_element": {"Fe": {"coordination": 4.7, "bond_A": 1.973, "bader_charge_e": 1.81}, "Hf": {"coordination": 6.3, "bond_A": 2.113, "bader_charge_e": 2.71}, "Zr": {"coordination": 6.4, "bond_A": 2.138, "bader_charge_e": 2.67}, "O": {"coordination": 3.1, "bond_A": 2.085, "bader_charge_e": -1.32}}, "mean_anion_shifts_from_fluorite_A": {"tetragonal_along_a": 0.352, "polar_along_c": 0.638, "antipolar_along_c": 0.644}, "moment_muB": 30.0}, "gap_eV": {"r²SCAN+rVV10": 1.34, "HSE06": 3.18}}}}, "easiest_uniform_route": {"r²SCAN+rVV10": "by the tetragonal structure", "r²SCAN": "by the tetragonal structure", "LDA": "by the tetragonal structure", "HSE06": "by the tetragonal structure"}, "lowest_free_path_found": {"search": "PET-MAD relaxed 14 paths, towards 3 reversed states. The one that was kept, by its r²SCAN+rVV10 top, began as the route by the tetragonal structure, taken as a moving front. It has 3 high summits in PET-MAD, of which r²SCAN+rVV10 refined 2.", "barrier_meV_per_formula_unit": {"r²SCAN+rVV10": 25.4, "r²SCAN": 21.2, "LDA": 24.7, "HSE06": 15.2}, "PET-MAD": {"deepest_well_on_the_way_under_both_polar_states_meV_per_formula_unit": 34}, "r²SCAN+rVV10": {"barrier_eV_per_cell": 0.81, "barrier_over_the_lowest_uniform_one": 0.65, "rows_of_oxygen_at_the_top": {"under a fifth of the way": 0, "on their way": 3, "over four fifths of the way": 5}}, "top": {"r²SCAN+rVV10": {"a_b_c_A": [5.199, 5.04, 5.067], "volume_per_cation_site_A3": 33.19, "by_element": {"Fe": {"coordination": 5.1, "bond_A": 1.997, "bader_charge_e": 1.86}, "Hf": {"coordination": 6.4, "bond_A": 2.12, "bader_charge_e": 2.72}, "Zr": {"coordination": 6.3, "bond_A": 2.125, "bader_charge_e": 2.68}, "O": {"coordination": 3.2, "bond_A": 2.099, "bader_charge_e": -1.33}}, "mean_anion_shifts_from_fluorite_A": {"tetragonal_along_a": 0.334, "polar_along_c": -0.138, "antipolar_along_c": -0.202}, "moment_muB": 30.0}, "gap_eV": {"r²SCAN+rVV10": 1.55, "HSE06": 3.41}}}, "changes": {"from": "Hf0.5Zr0.5O2, stress-free", "the barrier to uniform reversal by the tetragonal structure, in meV per formula unit": {"r²SCAN+rVV10": -23.0, "r²SCAN": -24.2, "PBEsol": -25.4, "LDA": -25.0, "HSE06": -26.0, "methods_agree_on_the_sign": "yes"}, "the barrier to uniform reversal with the layers changing roles, in meV per formula unit": "Not compared, as the two cases' bands pass by different structures halfway.", "the barrier to uniform reversal across the cation planes, in meV per formula unit": {"r²SCAN+rVV10": -11.1, "r²SCAN": -13.8, "PBEsol": -23.4, "LDA": -26.0, "HSE06": -13.3, "methods_agree_on_the_sign": "yes"}, "the barrier on the lowest free path found, in meV per formula unit": {"r²SCAN+rVV10": -31.4, "r²SCAN": -40.2, "LDA": -31.2, "methods_agree_on_the_sign": "yes among these, but there is no value in PBEsol", "note": "The two paths lead to different reversed states, by different routes, which the methods can rank differently."}, "the polarisation that reverses by the tetragonal structure, in μC/cm²": {"r²SCAN+rVV10": -10.3, "r²SCAN": -10.5, "PBEsol": -10.8, "methods_agree_on_the_sign": "yes among these, but there is no value in LDA"}, "the polarisation that reverses across the cation planes, in μC/cm²": {"r²SCAN+rVV10": 5.1, "r²SCAN": 5.3, "PBEsol": 5.9, "methods_agree_on_the_sign": "yes among these, but there is no value in LDA"}}, "r²SCAN+rVV10_structure_at_the_top_by_the_tetragonal_structure": {"cell_A": [[10.348, 0.0, 0.0], [0.0, 10.109, 0.0], [0.0, 0.0, 10.105]], "fractional_positions": {"Fe": "0.0090 0.0010 0.0141; 0.2211 0.5126 0.2597; 0.5053 0.2151 0.2473; 0.5376 0.5292 0.5342; 0.5195 0.7748 0.7726; 0.7355 0.5007 0.2692", "Hf": "0.0080 0.0046 0.5088; 0.9913 0.2547 0.7648; 0.0014 0.5114 0.5177; 0.9883 0.7404 0.2494; 0.2572 0.2339 0.5116; 0.2492 0.7558 0.5279; 0.4938 0.2471 0.7513; 0.4990 0.5012 0.0099; 0.4946 0.7404 0.2554; 0.7494 0.0113 0.7612; 0.7470 0.2501 0.0117; 0.7642 0.2532 0.5023; 0.7415 0.7428 0.0188", "Zr": "0.9894 0.2433 0.2497; 0.0077 0.5076 0.0099; 0.9881 0.7617 0.7713; 0.2401 0.0071 0.2540; 0.2439 0.9915 0.7566; 0.2457 0.2315 0.9913; 0.2474 0.4965 0.7478; 0.2527 0.7435 0.0052; 0.5023 0.0005 0.0058; 0.5132 0.0007 0.5027; 0.7488 0.0030 0.2556; 0.7432 0.5066 0.7666; 0.7627 0.7465 0.5050", "O": "0.1405 0.1403 0.1360; 0.1091 0.1434 0.3860; 0.1451 0.1215 0.6361; 0.1001 0.1253 0.8860; 0.1041 0.3926 0.1592; 0.2596 0.3917 0.3899; 0.0977 0.3789 0.6380; 0.1480 0.3762 0.8926; 0.1340 0.6417 0.1327; 0.1185 0.6273 0.3839; 0.1394 0.6264 0.6370; 0.1000 0.6276 0.8807; 0.0831 0.8978 0.1601; 0.1724 0.9039 0.4131; 0.1008 0.8745 0.6439; 0.1522 0.8758 0.8984; 0.3854 0.1268 0.1298; 0.3675 0.1207 0.3833; 0.3962 0.1097 0.6331; 0.3527 0.1049 0.8823; 0.3416 0.3468 0.6540; 0.4018 0.3515 0.9087; 0.3797 0.5943 0.1738; 0.3782 0.5987 0.5884; 0.3450 0.5968 0.9028; 0.3401 0.8604 0.1535; 0.4129 0.8378 0.4104; 0.3504 0.8491 0.6661; 0.4102 0.8520 0.9078; 0.6416 0.1216 0.1300; 0.6137 0.1374 0.3809; 0.6491 0.1475 0.6328; 0.5990 0.1359 0.8851; 0.5356 0.3655 0.1549; 0.6644 0.3988 0.4100; 0.5873 0.4019 0.6657; 0.6528 0.3983 0.9160; 0.6358 0.6141 0.1415; 0.6002 0.6440 0.3951; 0.6467 0.6480 0.6465; 0.5947 0.6424 0.8941; 0.5911 0.8752 0.1500; 0.6675 0.8956 0.4081; 0.5940 0.9057 0.6625; 0.6595 0.8923 0.9048; 0.8910 0.1118 0.1272; 0.8620 0.1144 0.3852; 0.9005 0.1264 0.6359; 0.8446 0.1494 0.8755; 0.8260 0.3601 0.1653; 0.9382 0.3559 0.4092; 0.8441 0.3771 0.6462; 0.8983 0.3856 0.8960; 0.8884 0.6176 0.1239; 0.8569 0.6105 0.3781; 0.8942 0.6292 0.6336; 0.8464 0.6433 0.8795; 0.8343 0.8502 0.1628; 0.9227 0.8543 0.4058; 0.8466 0.8765 0.6474; 0.9045 0.8951 0.8997"}}, "notes_on_the_results": {"doubts": ["In images of the route by the tetragonal structure, our DFT code warned of lower_energy_magnetic_state.", "On the route with the layers changing roles, in r²SCAN+rVV10, an atom ends on another site than its own, as when it fills a vacancy. That hop is part of the route's energies and of the charge that it moves.", "In PBEsol the band with the layers changing roles settled on another way than in r²SCAN+rVV10, so its top (55.7 meV per formula unit) isn't counted as this route's barrier.", "In images of the route with the layers changing roles, our DFT code warned of lower_energy_magnetic_state.", "In images of the route across the cation planes, our DFT code warned of lower_energy_magnetic_state.", "In the top of the route across the cation planes our DFT code warned of lower_energy_magnetic_state.", "In PBEsol no saddle was found near the free path's top, so it has no value there.", "In PET-MAD the free path passes through a structure 34 meV per formula unit below both polar states. The barrier that is given counts from the start, and the climb out of that structure is larger.", "On the free path HSE06 has only a point at the r²SCAN+rVV10 top, and is much lower there. Its own top may lie elsewhere on that path and be higher.", "The free path's top lies at 0.06 eV a cell in PET-MAD and 0.82 in r²SCAN+rVV10, where an atom has moved 0.59 Å from the path. So the search is a poor guide here, and it wasn't tested that this saddle still joins the two states."]}, "run_times": ["tighter r²SCAN+rVV10 relaxations of the phases in our DFT code, 12 runs (93 atoms): 106 to 632 s each on 8 vCPUs (AMD EPYC, Intel Xeon).", "one route's r²SCAN+rVV10 relaxations and elastic bands in our DFT code, with starts and steps from PET-MAD, 3 runs (93 atoms): 4,625 to 10,263 s each on 8 vCPUs (AMD EPYC, Intel Xeon).", "a search for paths with PET-MAD, and its r²SCAN+rVV10 saddles in our DFT code, 2 runs (93 atoms): 3,142 to 4,168 s each on 8 vCPUs (AMD EPYC, Intel Xeon).", "r²SCAN+rVV10 single points in our DFT code, with a search for lower electronic states and Bader charges (93 atoms): 8,601 s on 8 vCPUs (Intel Xeon).", "the phases, bands and saddle relaxed again in r²SCAN, in our DFT code, with steps from PET-MAD (93 atoms): 17,110 s on 8 vCPUs (Intel Xeon).", "tighter r²SCAN relaxations of the phases in our DFT code (93 atoms): 790 s on 8 vCPUs (Intel Xeon).", "r²SCAN single points in our DFT code, with a search for lower electronic states (93 atoms): 7,529 s on 8 vCPUs (Intel Xeon).", "the phases, bands and saddle relaxed again in PBEsol, in our DFT code, with steps from PET-MAD (93 atoms): 5,232 s on 8 vCPUs (AMD EPYC).", "tighter PBEsol relaxations of the phases in our DFT code (93 atoms): 825 s on 8 vCPUs (Intel Xeon).", "PBEsol single points in our DFT code, with a search for lower electronic states (93 atoms): 1,157 s on 8 vCPUs (AMD EPYC).", "the phases, bands and saddle relaxed again in LDA, in our DFT code, with steps from PET-MAD (93 atoms): 8,484 s on 8 vCPUs (Intel Xeon).", "tighter LDA relaxations of the phases in our DFT code (93 atoms): 287 s on 8 vCPUs (AMD EPYC).", "LDA single points in our DFT code, with a search for lower electronic states (93 atoms): 1,876 s on 8 vCPUs (Intel Xeon).", "HSE06 single points in our DFT code, with a search for lower electronic states (93 atoms): 8,588 s on 16 vCPUs (AMD EPYC).", "r²SCAN+rVV10 single points in our DFT code, with a search for lower electronic states and Berry phases (93 atoms): 7,463 s on 8 vCPUs (AMD EPYC).", "r²SCAN single points in our DFT code, with a search for lower electronic states and Berry phases (93 atoms): 14,920 s on 8 vCPUs (Intel Xeon).", "PBEsol single points in our DFT code, with a search for lower electronic states and Berry phases (93 atoms): 4,189 s on 8 vCPUs (Intel Xeon).", "LDA single points in our DFT code, with a search for lower electronic states and Berry phases (93 atoms): 6,121 s on 8 vCPUs (Intel Xeon).", "r²SCAN+rVV10 single points in our DFT code, with a search for lower electronic states, 2 runs (93 atoms): 726 to 1,296 s each on 8 vCPUs (AMD EPYC, Intel Xeon).", "HSE06 single points in our DFT code, with a search for lower electronic states (93 atoms): 30 s on one H100."]}